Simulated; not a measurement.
{"formula": "ZnCO3", "space_group": "R-3c", "property": "the cohesive energy", "method": {"name": "diffusion Monte Carlo on cohesion, starting from the crystal as relaxed in r²SCAN", "program": "QMCPACK 4.4.0; Quantum ESPRESSO 7.5", "as_run": ["QMCPACK calculated the energy by diffusion Monte Carlo, with the nodes of LDA's orbitals, for the structure that r²SCAN relaxed, and moved no atom."], "by_quantity": ["cohesive energy: diffusion Monte Carlo"], "in_general": "Fixed-node diffusion Monte Carlo on LDA's orbitals with ccECP pseudopotentials, extrapolated from two supercells and two time steps, without vibrations or spin–orbit coupling. In our tests this set-up missed twelve simple crystals' measurements without zero-point energy (Goldzak et al., 2022) by 0.05 eV per atom on average and 0.12 at most. r²SCAN's average was 0.06. This set-up missed some compounds of Ti or later groups' metals by up to 0.8. Quantum ESPRESSO gives the crystal's orbitals and size corrections, and QMCPACK its energy. The free atoms are QMCPACK's on PySCF's orbitals, or PySCF's alone for H, Li, Be, Na and Mg. Our own scripts extrapolate the energies.", "caveats": ["The error is that of the walks' statistics and of the extrapolation from two supercells to an endless crystal, with an allowance for the fixed nodes and the pseudopotentials. That allowance, 0.06 eV per atom, mostly cancels between two forms of one formula. But a run scatters by about 0.02, or about its statistical error where that is larger, and such scatter doesn't cancel."]}, "notes": ["QMCPACK calculated the energy by diffusion Monte Carlo, with the nodes of LDA's orbitals, for the structure that r²SCAN relaxed, and moved no atom.", "The error is that of the walks' statistics and of the extrapolation from two supercells to an endless crystal, with an allowance for the fixed nodes and the pseudopotentials. That allowance, 0.06 eV per atom, mostly cancels between two forms of one formula. But a run scatters by about 0.02, or about its statistical error where that is larger, and such scatter doesn't cancel. The statistical error is a chosen aim, which longer walks would lower."], "values": {"cohesive_energy_by_diffusion_Monte_Carlo_in_eV_per_atom": 5.0, "correction_by_diffusion_Monte_Carlo_to_the_cohesive_energy_in_eV_per_atom": -0.1}, "structure": {"cell": {"a": 4.651, "c": 14.962}, "sites": [["Zn", "6b", 0, 0, 0], ["C", "6a", 0, 0, 0.25], ["O", "18e", 0.2763, 0, 0.25]], "relaxed_in": "r²SCAN", "starting_structure": "a measured one from the Crystallography Open Database"}, "notes_on_the_results": {"notes": ["Cohesive energy by diffusion Monte Carlo: 5.00 ± 0.09 eV per atom, from free atoms with the same pseudopotentials, without zero-point motion.", "r²SCAN itself gives 5.10 eV per atom, so the correction by diffusion Monte Carlo is −0.10 ± 0.09.", "The walks were in supercells of 10 and 30 atoms at a time step of 0.025 Ha⁻¹, and in the smaller at 0.05 too. Their cohesive energies were first corrected in LDA, by −0.004 and +0.014 eV per atom for their k-points, and by −0.864 and −0.288 for their size, after Kwee, Zhang and Krakauer (2008). The extrapolation to an endless crystal then changes the larger's by +0.047, and that to no time step by −0.047. The walks' statistics alone give an error of 0.034."], "on_the_method": {"uncertainty_of_the_calculation": {"cohesive energy": "0.09 eV per atom"}}}, "run_times": {"this_calculation": ["Quantum ESPRESSO, LDA ground states without and with the KZK finite-size correction (10 atoms, 144 k-points, 430 Ry cutoff): 8.3 min on 16 vCPUs (AMD EPYC)."]}}